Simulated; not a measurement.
{"subject": "A step of wet etching: the Ge–H bond of GeH(GeH₃)₂–H, attacked in water by HCl, with 3 further water molecules", "context": "The cluster is a free molecule that stands for one site of germanium, with no lattice to hold it. The etchant is met in hydrochloric acid and the SC-2 clean. Clusters and etchants are crossed systematically, so this needn't be a workable etch, and one step's rate isn't a film's etch rate.", "cluster_smiles": "[GeH3][GeH:1]([GeH3])[H:2]", "etchant_smiles": "[ClH:3]", "numbered_atoms": "1 is the centre, 2 leaves it, and 3 or an atom like it attacks. Protons on N, O, S and halogens are free to move, so the names are of the starting forms.", "total_charge": 0, "method": {"search": "A learned potential (OrbMol-v2), with a correction for the solvent that we fitted to DFT, searched at random for the complexes, intermediates and saddles, with protons passing directly or by way of the other molecules. It kept only paths on which the named etchant breaks the named bond, though a water may bind the centre too, and which leave the cluster's other bonds whole. So an attack by another of the molecules, on another bond or on a capping group may be faster. Most of that search ran on a quicker network that we taught to copy the potential, which then refined the lowest. All structures are closed shells, so no path by way of radicals, or of the solid's own electrons and holes, was searched.", "structures_and_vibrations": "B3LYP-D4 in PySCF, in a C-PCM continuum of water with SMD's radii (but at least 2 Å for metals), then converged the lowest candidates, followed each saddle downhill to both its ends by relaxations in short steps, and gave the vibrations, by differences of its forces. Its basis is def2-SVP on H to F, and def2-TZVP on heavier atoms without the main groups' f functions, with diffuse functions on N, chalcogens and halogens. Every structure, vibration and energy here is from DFT or beyond. ", "energies": "Final energies are single points by PySCF, in the def2-TZVPD basis with density fitting, in SMD's continuum of water at 25 °C, with SMD18's radii for Br and I and at least 2 Å for each metal. Elements past Kr have def2's scalar-relativistic core potentials, and there is no other relativity, no spin–orbit coupling and no counterpoise correction. The second continuum is C-PCM, with 1.2 times the van der Waals radii (1.32 Å for H, and at least 2.4 Å for metals) and no surface tensions. The values in a vacuum are on the same structures. There most ions with two or more negative charges don't bind their last electrons, which only the basis holds in. CCSD(T) is a composite estimate of its basis limit in a vacuum, with ωB97M-V's solvation energy added: Hartree–Fock in quadruple zeta, MP2's correlation extrapolated from triple and quadruple zeta (both by PySCF), and Psi4's DLPNO-CCSD(T) less its local MP2 in triple zeta, with its normal cut-offs, but for a tight one on pairs and looser ones on triples. The bases are jun-cc-pV(n+d)Z for H, B to F and Al to Cl, cc-pwCVnZ for the d block, and aug-cc-pwCVnZ less its highest diffuse shell for the heavier p block, with core potentials from Cu on. The d block's outer cores and the heavier p block's d shells are correlated, and other cores are frozen. On 14 small reactions of ours, the local approximation was 0.014 eV (0.6% of their mean size) from canonical CCSD(T) on average, and at most 0.04 eV (3%), and bound every complex a little too weakly.", "charges_and_bond_orders": "Charges, Wiberg's bond orders (both in intrinsic atomic orbitals) and frontier levels are ωB97M-V's in SMD. Atoms are numbered by their lines in that point's own structure, and angles are in degrees.", "free_energies": "A free energy adds to each method's energy the zero-point and thermal terms of a rigid rotor and harmonic oscillator, with Grimme's free-rotor entropy for soft modes, at 1 mol/L. Each state is the lowest arrangement that was found for it, with no symmetry number or entropy of conformers, so values are for one bond. Changes of conformer and of hydrogen bonds, the moves of protons away from an intermediate's centre or within the reactants' and products' complexes, and a metal's uptake of water are all taken to be fast.", "barriers_and_rates": "The barrier is the largest rise in free energy along the path, from the separate reactants, their complex, or any intermediate that is reached before that rise's top. B3LYP-D4, with estimated thermal terms, judges which minima off the path are so reached. But where such a minimum seemed deep enough to raise the barrier, and its way in lay within about 30 kJ/mol of that top, ωB97M-V at 25 °C settles it for all methods. Every method's barrier is along the path that is lowest by ωB97M-V, which needn't be its own lowest. Rates are Eyring's, with no tunnelling or recrossing. The continuum is that of pure water at 25 °C at every temperature, which is a rough stand-in for a hot or concentrated bath, and its own entropy is counted in the energy. Bringing molecules together costs a gas's entropy here, so a barrier from the separate reactants probably grows too fast with temperature, by roughly 15 kJ/mol in 100 K, and these rates give no reliable activation energy."}, "known_errors": "These calculations missed their check against measurements, in every method. On 31 measured rates of molecules in water, ωB97M-V's barriers are 13 kJ/mol (17%) off on average, which is over a hundredfold in rate. It orders 49 of 53 clearly different pairs of molecules' rates rightly, but its differences are about as far off as the measured ones are large. Against 19 etch rates of Si, Ge and their compounds, each taken as one site's barrier, it's 27 kJ/mol (30%) off, and orders only 16 of 21 clear pairs rightly, so it doesn't predict selectivities. Its 22 activation energies are 30 kJ/mol (51%) too low on average. No molecule tested an oxidation, fluoride's attack on Si, or any bond of Si or Ge but Si–O, and nothing tested HfO₂, ZrO₂, a low-k film or any III–V compound but AlN. For bonds of Ge, ωB97M-V rightly makes SiGe slower than Si in TMAH, but with a barrier 40 kJ/mol (46%) too high. That of Ge in H₂O₂ is 57 (83%) too high, which wrongly makes it slower than Si there, though it really etches far faster. In our own tests, three new searches in place of the one, with an earlier and less thorough way of following them up, moved 102 barriers by 4 kJ/mol (6%) on average, 13 of them by over 10, and by at most 26. Converging and vibrating the structures again in a triple-zeta basis on every atom moved 21 smaller cases' barriers by 1.2 kJ/mol (1.4%) on average, and by at most 4. The forces leave out the grid's response. Adding it, on a finer grid, moved 34 structures' free energies by 0.3 kJ/mol on average (0.4% of a typical barrier), and by at most 3.", "separate_reactants": {"about": "The zero of every level is the cluster alone at 1 mol/L, and the etchant together with its waters at 1 mol/L, each in the continuum. That leaves out the coming together of Cl⁻ and H₃O⁺ from a dilute bath, whose free energy is +22 kJ/mol by ωB97M-V at 1 mol/L, from three waters round each.", "cluster": {"centre": "Ge2", "centre's_charge": 0.15, "centre's_neighbours": [{"atoms": "Ge2–H7", "group": "H, which leaves", "length_ang": 1.546, "bond_order": 0.97, "charge": -0.08}, {"atoms": "Ge2–Ge1", "group": "GeH₃", "length_ang": 2.437, "bond_order": 0.99, "charge": 0.28, "angle_from_the_leaving_atom": 110}, {"atoms": "Ge2–Ge3", "group": "GeH₃", "length_ang": 2.437, "bond_order": 0.99, "charge": 0.28, "angle_from_the_leaving_atom": 110}, {"atoms": "Ge2–H8", "group": "H", "length_ang": 1.546, "bond_order": 0.97, "charge": -0.08, "angle_from_the_leaving_atom": 107}], "highest_filled_eV": -9.348, "lowest_empty_eV": 1.337}, "etchant_with_its_waters": {"molecules": "Cl⁻ + H₃O⁺ + 2 H₂O", "highest_filled_eV": -9.665}}, "mechanism": "direct: no adduct of the new group was found to lie on the path", "lowest_path_found": [{"point": "the reactants' complex", "molecules": "Ge₃H₈ + Cl⁻ + H₃O⁺ + 2 H₂O", "free_energy_at_25_C_kJ_per_mol": {"ωB97M-V": 28.9, "PBE0-D3(BJ)": 27.0, "r²SCAN-D4": 30.2, "LC-ωPBE-D3(BJ)": 26.2, "ωB97M-V in C-PCM": 56.9}, "energy_without_thermal_terms_by_ωB97M-V_kJ_per_mol": -25.5, "centre": "Ge2", "centre's_charge": 0.14, "centre's_neighbours": [{"atoms": "Ge2–H4", "group": "H, which leaves", "length_ang": 1.542, "bond_order": 0.97, "charge": -0.08}, {"atoms": "Ge2–Ge1", "group": "GeH₃", "length_ang": 2.438, "bond_order": 0.99, "charge": 0.27, "angle_from_the_leaving_atom": 110}, {"atoms": "Ge2–Ge3", "group": "GeH₃", "length_ang": 2.437, "bond_order": 0.99, "charge": 0.27, "angle_from_the_leaving_atom": 110}, {"atoms": "Ge2–H12", "group": "H", "length_ang": 1.546, "bond_order": 0.97, "charge": -0.07, "angle_from_the_leaving_atom": 107}]}, {"point": "saddle 1", "what": "Between the two ends of its descents, Ge2–Cl5 forms, Ge2–H4 breaks, H18 moves from O6 to O8 and H22 moves from O8 to H4.", "unstable_mode_per_cm": "766i", "that_mode_mostly_changes": ["O8–H22", "H4–H22"], "free_energy_at_25_C_kJ_per_mol": {"ωB97M-V": 115.9, "PBE0-D3(BJ)": 112.7, "r²SCAN-D4": 108.2, "LC-ωPBE-D3(BJ)": 119.8, "ωB97M-V in C-PCM": 121.3}, "energy_without_thermal_terms_by_ωB97M-V_kJ_per_mol": 72.4, "centre": "Ge2", "centre's_charge": 0.27, "centre's_neighbours": [{"atoms": "Ge2–H4", "group": "H, which leaves", "length_ang": 1.787, "bond_order": 0.41, "charge": -0.16}, {"atoms": "Ge2–Ge1", "group": "GeH₃", "length_ang": 2.435, "bond_order": 0.97, "charge": 0.32, "angle_from_the_leaving_atom": 93}, {"atoms": "Ge2–Ge3", "group": "GeH₃", "length_ang": 2.434, "bond_order": 0.98, "charge": 0.3, "angle_from_the_leaving_atom": 95}, {"atoms": "Ge2–Cl5", "group": "Cl", "length_ang": 2.717, "bond_order": 0.29, "charge": -0.68, "hydrogen_bonds_accepted": 1, "angle_from_the_leaving_atom": 177}, {"atoms": "Ge2–H12", "group": "H", "length_ang": 1.533, "bond_order": 0.95, "charge": -0.06, "angle_from_the_leaving_atom": 92}], "other_changing_bonds": [{"atoms": "H4–H22", "length_ang": 0.969, "bond_order": 0.42}, {"atoms": "O8–H22", "length_ang": 1.303, "bond_order": 0.36}]}, {"point": "the products' complex", "molecules": "Ge₃H₇Cl + H₂ + 3 H₂O", "free_energy_at_25_C_kJ_per_mol": {"ωB97M-V": -8.5, "PBE0-D3(BJ)": 6.4, "r²SCAN-D4": 5.2, "LC-ωPBE-D3(BJ)": -2.1, "ωB97M-V in C-PCM": -4.0}, "energy_without_thermal_terms_by_ωB97M-V_kJ_per_mol": -28.7, "centre": "Ge2", "centre's_charge": 0.38, "centre's_neighbours": [{"atoms": "Ge2–H4", "group": "H₂, which leaves", "length_ang": 4.082, "bond_order": 0, "charge": -0.01}, {"atoms": "Ge2–Ge1", "group": "GeH₃", "length_ang": 2.438, "bond_order": 0.97, "charge": 0.3}, {"atoms": "Ge2–Ge3", "group": "GeH₃", "length_ang": 2.436, "bond_order": 0.97, "charge": 0.3}, {"atoms": "Ge2–Cl5", "group": "Cl", "length_ang": 2.339, "bond_order": 0.66, "charge": -0.5, "hydrogen_bonds_accepted": 0}, {"atoms": "Ge2–H12", "group": "H", "length_ang": 1.538, "bond_order": 0.94, "charge": -0.07}], "imaginary_modes_counted_as_real_per_cm": ["37i"]}], "barrier": {"at_25_C_kJ_per_mol": {"ωB97M-V": 115.9, "PBE0-D3(BJ)": 112.7, "r²SCAN-D4": 108.2, "LC-ωPBE-D3(BJ)": 119.8, "ωB97M-V in C-PCM": 121.3}, "range_over_the_methods_kJ_per_mol": 13.1, "that_range_as_percent_of_ωB97M-V's_barrier": 11, "by_ωB97M-V_it_runs": "from the separate reactants to saddle 1", "its_parts_by_ωB97M-V_kJ_per_mol": {"energy_in_a_vacuum": 40.1, "the_continuum": 32.3, "zero_point_energy": -4.4, "thermal_enthalpy": 4.8, "minus_T_times_entropy": 43.2}, "the_same_rise_by_the_structures'_B3LYP-D4_kJ_per_mol": 114.6}, "rates": [{"celsius": 25, "barrier_by_ωB97M-V_kJ_per_mol": 115.9, "log10_of_the_rate_per_second_with_1_mol_per_L_of_etchant_with_its_parts_together": {"ωB97M-V": -7.5, "PBE0-D3(BJ)": -7.0, "r²SCAN-D4": -6.2, "LC-ωPBE-D3(BJ)": -8.2, "ωB97M-V in C-PCM": -8.5}}, {"celsius": 80, "barrier_by_ωB97M-V_kJ_per_mol": 124.6, "log10_of_the_rate_per_second_with_1_mol_per_L_of_etchant_with_its_parts_together": {"ωB97M-V": -5.6, "PBE0-D3(BJ)": -5.1, "r²SCAN-D4": -4.4, "LC-ωPBE-D3(BJ)": -6.1, "ωB97M-V in C-PCM": -6.4}}], "net_reaction": {"about": "That bond's reaction with the neutral reagent, between separate molecules in the continuum with no explicit water, each at 1 mol/L but for water, which is pure. Against eight measured equilibria, ωB97M-V's net reactions are 28 kJ/mol (109%) too favourable for the four in which HF replaces a borate's OH, and 6 (47%) off on average for the rest.", "smiles": "Cl + [GeH3][GeH2][GeH3] >> [Cl][GeH]([GeH3])[GeH3] + [H][H]", "free_energy_at_25_C_kJ_per_mol": {"ωB97M-V": -51.0, "PBE0-D3(BJ)": -49.4, "r²SCAN-D4": -53.6, "LC-ωPBE-D3(BJ)": -44.9, "CCSD(T)": -48.8, "ωB97M-V in C-PCM": -46.5}, "energy_without_thermal_terms_by_ωB97M-V_kJ_per_mol": -52.7}, "starts_in_the_search": 11610, "series": ["Ge–H, with H or GeH₃ on the centre, in which what changes is the number of GeH₃ groups on the centre", "MH–H with two M′H₃ groups, in which what changes is the elements M and M′", "GeH(GeH₃)₂–H with each etchant"], "structures_ang": {"the separate cluster": ["Ge 0.078 -1.775 1.013", "Ge -0.942 0.286 0.205", "Ge 0.616 1.564 -1.163", "H 1.325 -1.458 1.865", "H -0.905 -2.591 1.881", "H 0.518 -2.656 -0.175", "H -2.202 -0.053 -0.624", "H -1.400 1.145 1.406", "H -0.028 2.865 -1.689", "H 1.074 0.728 -2.376", "H 1.867 1.945 -0.344"], "the reactants' complex": ["Ge -2.388 0.039 -1.319", "Ge -1.397 1.018 0.681", "Ge 0.262 2.699 0.080", "H -0.730 -0.089 1.523", "Cl 1.337 -2.601 2.539", "O 2.529 -0.217 1.002", "O 1.390 -0.790 -1.157", "O 0.047 -2.708 -0.254", "H -1.336 -0.038 -2.447", "H -2.895 -1.395 -1.048", "H -3.573 0.887 -1.829", "H -2.501 1.659 1.554", "H -0.398 4.070 -0.173", "H 1.321 2.865 1.192", "H 0.996 2.275 -1.211", "H 1.874 -0.462 -0.280", "H 2.167 -0.936 1.591", "H 2.231 0.619 1.395", "H 0.761 -1.575 -0.845", "H 0.831 -0.063 -1.487", "H 0.377 -2.729 0.686", "H -0.906 -2.531 -0.192"], "saddle 1": ["Ge 2.811 0.885 1.859", "Ge 0.805 0.262 0.627", "Ge 0.909 -0.199 -1.761", "H 0.268 1.957 0.443", "Cl 1.495 -2.341 0.985", "O -2.637 -0.322 -0.980", "O -1.627 -2.511 0.338", "O -1.858 2.092 -0.347", "H 2.955 2.418 1.940", "H 2.740 0.303 3.283", "H 4.032 0.298 1.128", "H -0.449 -0.106 1.429", "H 0.385 1.008 -2.566", "H 0.086 -1.447 -2.118", "H 2.385 -0.445 -2.127", "H -1.783 -3.314 -0.183", "H -2.419 -0.462 -1.914", "H -2.158 1.145 -0.563", "H -2.226 -1.089 -0.505", "H -0.660 -2.514 0.519", "H -2.410 2.393 0.394", "H -0.643 1.990 0.116"], "the products' complex": ["Ge -0.279 -1.990 0.955", "Ge 0.773 -1.255 -1.118", "Ge 0.486 0.988 -2.026", "H -3.125 -0.043 -1.115", "Cl -0.665 -2.363 -2.592", "O 1.134 1.703 1.871", "O -1.517 1.662 1.088", "O 2.564 -0.104 0.406", "H -1.732 -1.475 0.979", "H 0.463 -1.480 2.203", "H -0.306 -3.532 0.967", "H 2.066 -1.988 -1.512", "H -1.017 1.326 -2.019", "H 1.253 2.049 -1.220", "H 0.985 0.989 -3.485", "H 2.884 -0.784 1.018", "H -1.868 0.757 1.089", "H 1.128 1.496 2.818", "H -3.880 -0.107 -1.043", "H -1.597 1.945 0.163", "H 2.064 0.535 0.975", "H 0.185 1.670 1.598"]}, "run_times": ["search by a learned potential (OrbMol-v2) plus a model of solvation, 4 runs (11 to 22 atoms): 19 to 1,126 s each on 16 vCPUs (AMD EPYC).", "convergence of saddles, with the descents to their ends, by B3LYP-D4 in C-PCM water, in PySCF (22 atoms): 631 s on 8 vCPUs (Intel Xeon).", "relaxation of the lowest candidates by B3LYP-D4 in C-PCM water, in PySCF, 2 runs (22 atoms): 470 to 491 s each on 8 vCPUs (AMD EPYC).", "vibrations by B3LYP-D4 in C-PCM water, in PySCF, 4 runs (11 to 22 atoms): 76 to 867 s each on 16 vCPUs (AMD EPYC, Intel Xeon).", "relaxation of the lowest candidates by B3LYP-D4 in C-PCM water, in PySCF, 5 runs (2 to 11 atoms): 12 to 324 s each on 4 vCPUs (AMD EPYC).", "vibrations by B3LYP-D4 in C-PCM water, in PySCF, 4 runs (2 to 11 atoms): 4 to 227 s each on 4 vCPUs (AMD EPYC).", "search by a learned potential (OrbMol-v2) plus a model of solvation, 2 runs (2 atoms): 9 to 13 s each on 4 vCPUs (AMD EPYC).", "def2-TZVPD single points in PySCF, in four functionals in SMD water, and in ωB97M-V also in C-PCM and a vacuum, 8 runs (2 to 22 atoms): 5 to 524 s each on 4 vCPUs (AMD EPYC)."]}